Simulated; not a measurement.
{"fragment": "HCHO", "formula": "CH2O", "face": "CoAl(110)", "about": "Part of a network of reactions for the thermal atomic layer deposition of CoAl on itself. The slab was cut from the crystal at rev-vdW-DF2's lattice (a = 2.839 Å), and is 6.2 Å thick, with its lowest 50% of atoms held and Al and Co outermost. It's the face that NiAl and RhAl have lowest in rev-vdW-DF2, and its surface energy is 5% above that of CoAl's own lowest, (210), at the middle of the film's range of chemical potentials. In rev-vdW-DF2's tests of this slab with Cl, CO and an adatom, a finer k-mesh than the energies' moved an energy of adsorption by up to 0.02 eV (0.8%), a wider cell (where the site was the same) by 0.006 eV (0.3%), and more held layers by 0.04 eV (1.9%), where the percentages are of those energies' mean size. The clean slab has no moment in rev-vdW-DF2, but r²SCAN+rVV10 has a magnetic state that is 41 meV an atom lower, which isn't used.", "method": "Plane-wave PAW DFT. rev-vdW-DF2 made the structures and vibrations, from starts that learned potentials proposed, and r²SCAN+rVV10, optB88-vdW and RPBE are single points on those structures. optB88-vdW is close kin to rev-vdW-DF2, so their agreement shows little, and RPBE has no dispersion, so it binds large fragments too weakly. A star marks what is adsorbed. Each fragment is alone in its cell on a clean face, where a film that grows is crowded and rough. Energies are electronic, with no zero-point energy unless they say so. The slab is Al32Co32, with its lowest 32 atoms held, in a cell of 0.91 nm² by 22.5 Å, with a dipole correction. Its k-mesh is 2×2 shifted for structures and 3×3 shifted for energies, which are extrapolated from a Gaussian smearing of 0.2 eV. Each energy had a search for lower electronic states. rev-vdW-DF2's also tested for a magnet, and the other methods have spin only where it found one. Free molecules and solids were relaxed in rev-vdW-DF2 too, in cells and meshes of their own, and each method has one cutoff for them and the slab. Atoms count as bonded within 1.22 times the sum of their covalent radii plus 0.1 Å, and hollows of different stacking aren't told apart. Wavenumbers are with the slab held still, so by the reduced mass the stretch of a bond to one of its atoms is too low, by up to about half where that atom is much the lighter.", "search": "The learned potential PET-MAD relaxed 40 starts, which were made by docking it at random sites. It then tried 16 changes to the lowest. Another learned potential relaxed 96 more starts. DFT relaxed 5 of the proposed structures.", "known_errors": ["Against 9 binding energies of H, O and small molecules on Ru, Rh and Ir, derived from measurements, the mean absolute error was 0.33 eV (29% of the mean size) in rev-vdW-DF2, 0.49 (43%) in r²SCAN+rVV10, 0.33 (29%) in optB88-vdW and 0.29 (25%) in RPBE. In rev-vdW-DF2, all of them were too strong. RPBE's error is mostly that of NH₃ and two alkanes, which it binds too weakly or not at all. In rev-vdW-DF2, 7 differences between them of over 0.2 eV (0.61 on average) were 25% off, and 100% had the right sign. So rev-vdW-DF2 missed our pass mark (0.2 eV and 25%, with differences under 50% off and 85% right in sign). Trends between faces are barely tested. No measured case had a halogen, a precursor or a large ligand, or was on Mo or a compound.", "A random 75 early fragments were searched again, about three times as hard and from another seed. In rev-vdW-DF2 that found a state over 0.1 eV lower (3% of a mean formation energy) in 6 of them, by at most 0.8 eV. The larger ones among them had had about 50 to 65 starts on PET-MAD, where later ones have 112."], "first_starts_that_became_something_else_on_PET-MAD": {"HCO* + H*": 1}, "adsorption_energy_eV": {"reaction": "HCHO(g) → HCHO*", "rev-vdW-DF2": -1.74, "r²SCAN+rVV10": -2.1, "optB88-vdW": -1.63, "RPBE": -0.89, "range": "1.21 eV, 76% of their mean size (0.47 eV without RPBE)", "signs": "agree"}, "formation_energy_eV": {"reaction": "CH4(g) + H2O(g) → HCHO* + 2 H2(g)", "rev-vdW-DF2": 0.6, "r²SCAN+rVV10": 0.51, "optB88-vdW": 0.63, "RPBE": 1.47, "range": "0.96 eV, 120% of their mean size (0.12 eV without RPBE)", "signs": "agree"}, "desorption": {"about": "Whole, by detailed balance with an ideal gas, assuming that every collision sticks with no barrier, on 15 sites a nm². It may react sooner. The adsorbate's atoms vibrate harmonically on a rigid slab, with imaginary modes and those under 50 cm⁻¹ raised to that, which understates the entropy of what is loosely bound.", "°C": [200, 300, 400], "rev-vdW-DF2_zero_point_change_on_adsorbing_eV": 0.04, "free_energy_of_adsorption_at_10_Pa_eV": {"rev-vdW-DF2": [-0.44, -0.18, 0.09], "r²SCAN+rVV10": [-0.81, -0.54, -0.27], "optB88-vdW": [-0.34, -0.07, 0.2], "RPBE": [0.4, 0.67, 0.93]}, "log10_rate_constant_per_s": {"rev-vdW-DF2": [-0.6, 2.6, 4.8], "r²SCAN+rVV10": [-4.4, -0.6, 2.1], "optB88-vdW": [0.6, 3.5, 5.6], "RPBE": [8.4, 10.0, 11.1], "range": [12.8, 10.6, 9.0], "range_without_RPBE": [5.0, 4.1, 3.5]}}, "in_rev-vdW-DF2": {"bonded": "C to 1 Al and 2 Co; H to 1 Co; O to 1 Al and 1 Co", "bonds_to_the_slab_Å": {"C1–Co(s)": [2.01, 2.04], "C1–Al(s)": [2.51], "H3–Co(s)": [1.64], "O4–Al(s)": [1.92], "O4–Co(s)": [2.01]}, "own_bonds_Å": {"C1–H2": 1.1, "C1–H3": 1.23, "C1–O4": 1.39}, "bader_charge_e": -1.02, "bader_charges_e": {"C1": 0.12, "H2": 0.06, "H3": -0.01, "O4": -1.2}, "work_function_eV": {"clean": 5.0, "with_it": 4.72}, "d_band_centre_of_the_bonded_atoms_when_clean_eV": -0.72, "largest_move_of_a_slab_atom_Å": 0.18, "wavenumbers_cm-1": "221 258 349 385 455 764 948 985 1236 1481 1841 2948", "poses_and_their_eV_above_it_on_the_structures_mesh": [["C to 1 Al and 2 Co; H to 1 Co; O to 1 Al and 1 Co", 0.0], ["C to 1 Co; O to 1 Al and 1 Co", 0.16], ["C to 1 Co; O to 2 Al and 1 Co", 0.22], ["C to 2 Al and 1 Co; O to 1 Al and 1 Co", 0.45]], "structure_Å": "C1 0.00 0.00 1.41; H2 0.66 -0.21 2.27; H3 -0.89 -0.84 1.50; O4 -0.52 1.28 1.46; Al(s) 1.70 -1.10 -0.06; Co(s) 0.75 1.15 -0.10; Co(s) -0.78 -1.04 -0.12; Al(s) -1.81 1.40 0.05"}, "run_times": ["a search for a fragment's poses with the learned potential PET-MAD (68 atoms): 158 s on 16 vCPUs (AMD EPYC).", "relaxations with a learned potential, and not DFT (68 atoms): 10 s on one shared H100.", "rev-vdW-DF2 relaxation of a slab, 6 runs (64 to 68 atoms): 17 to 87 s each on 16 vCPUs (AMD EPYC).", "rev-vdW-DF2 single point on a slab, with a search for lower electronic states, 3 runs (64 to 68 atoms): 11 to 288 s each on 16 vCPUs (AMD EPYC).", "r²SCAN+rVV10 single point on a slab, with a search for lower electronic states, 2 runs (64 to 68 atoms): 62 to 112 s each on 16 vCPUs (AMD EPYC).", "optB88-vdW single point on a slab, with a search for lower electronic states, 2 runs (64 to 68 atoms): 23 to 32 s each on 16 vCPUs (AMD EPYC).", "RPBE single point on a slab, with a search for lower electronic states, 2 runs (64 to 68 atoms): 15 to 30 s each on 16 vCPUs (AMD EPYC).", "rev-vdW-DF2 force constants of an adsorbate by finite differences in the DFT code (68 atoms): 311 s on 16 vCPUs (AMD EPYC)."]}